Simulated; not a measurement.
{"formula": "HfCuAuIn", "space_group": "F-43m", "property": "relaxed structure and formation energy", "method": {"name": "r²SCAN", "program": "our DFT code", "known_error": "On alloys and other crystals with few anions or none in our tests, it missed measured formation enthalpies by 0.05 eV per atom and volumes by 1.5% on average. Its competing phases and elements may have used any of our builds. Put on one zero, their energies agreed within 0.13 meV per atom in nine of ten, but about one magnetic run in fifty ended in another state."}, "notes": ["A learned potential took the relaxation's first steps, and DFT finished it. No distortion of lower symmetry was looked for, except any that an order of spins or orbitals brings, so the crystal may be unstable against one.", "The values with spin–orbit coupling rest on a further run, with no atom moved. All the others leave it out. In our tests on six compounds, our DFT code and VASP differed by 0.01 eV per atom on average in the coupling's effect on the formation energy.", "The hull is built from a list of measured and predicted phases of these elements, in the same method. Most of those were relaxed by a learned potential and then loosely by DFT, which in a few left the potential's cell as it was.", "In our tests the cohesive energies of 22 transition metals missed by 0.4 eV per atom on average, and a compound carries its elements' errors in proportion.", "The states at the Fermi level are averaged over about 0.1 eV.", "The formation energy is relative to hcp Hf, fcc Cu, fcc Au and tetragonal In.", "Our list of phases has no other structure of this formula, so none was compared."], "values": {"formation_energy_eV_per_atom": -0.299, "energy_above_hull_meV_per_atom": 101, "cohesive_energy_eV_per_atom": 4.32, "band_gap_eV": 0.0, "states_at_fermi_level_per_eV_per_atom": 0.3, "unenhanced_sommerfeld_coefficient_mJ_per_K2_per_mol_of_atoms": 0.7, "density_g_per_cm3": 12.99, "volume_Å3_per_atom": 17.7, "magnetic_order": "none", "formation_energy_with_spin_orbit_eV_per_atom": -0.316, "band_gap_with_spin_orbit_eV": 0.0, "states_at_fermi_level_with_spin_orbit_per_eV_per_atom": 0.31, "dimensions_of_bonding": 3, "is_polar": false, "nearest_neighbours_Å": {"Au–In": 2.84, "Cu–In": 2.84, "Hf–Cu": 2.84}, "neighbours": {"Hf": "4 Cu at 2.84 Å, 4 Au at 2.84 Å and 6 In at 3.28 Å", "Cu": "4 In at 2.84 Å, 4 Hf at 2.84 Å and 6 Au at 3.28 Å", "Au": "4 In at 2.84 Å, 4 Hf at 2.84 Å and 6 Cu at 3.28 Å", "In": "4 Cu at 2.84 Å, 4 Au at 2.84 Å and 6 Hf at 3.28 Å"}, "lowest_mixture_of_other_formulas": [{"formula": "HfAuIn", "space_group": "F-43m", "share_of_atoms": 0.583, "formation_energy_eV_per_atom": -0.514, "structure_is_by_analogy": true}, {"formula": "HfCu4Au", "space_group": "F-43m", "share_of_atoms": 0.333, "formation_energy_eV_per_atom": -0.281, "structure_is_from": "OQMD"}, {"formula": "CuIn2", "space_group": "Fm-3m", "share_of_atoms": 0.083, "formation_energy_eV_per_atom": -0.078, "structure_is_by_analogy": true}], "energy_above_that_mixture_meV_per_atom": 101}, "structure": {"cell": {"a": 6.567}, "sites": [["Hf", "4a", 0, 0, 0], ["Cu", "4c", 0.25, 0.25, 0.25], ["Au", "4d", 0.75, 0.75, 0.75], ["In", "4b", 0.5, 0.5, 0.5]], "relaxed_in": "r²SCAN", "before_relaxation": {"source": "a calculated one from the Open Quantum Materials Database", "space_group": "F-43m", "cell": {"a": 6.614}, "sites": [["Hf", "4a", 0, 0, 0], ["Cu", "4c", 0.25, 0.25, 0.25], ["Au", "4d", 0.75, 0.75, 0.75], ["In", "4b", 0.5, 0.5, 0.5]]}}, "notes_on_the_results": {"notes": ["No lower state came from starting with parallel spins."]}, "run_times": {"relaxation_and_ground_state": ["The learned potential PET-MAD, first guess at the structure, which DFT may not use (4 atoms): 10 s on 4 vCPUs (AMD EPYC).", "Our DFT code, r²SCAN single point, 4 runs (4 atoms): from 4 s (432 k-points, spin-polarised, light settings) to 9 s (5×5×5 k-mesh, spin-polarised) on 4 vCPUs (AMD EPYC), summing to 24 s.", "Our DFT code, r²SCAN relaxation, 2 runs (4 atoms): 6 s (8×8×8 k-mesh, 4 steps) and 10 s (14×14×14 k-mesh, 2 steps) on 4 vCPUs (AMD EPYC).", "Our DFT code, r²SCAN single point with band energies (4 atoms, 9×9×9 k-mesh, bands at 108 k-points): 8 s on 4 vCPUs (AMD EPYC).", "Our DFT code, r²SCAN single point with density of states (4 atoms, 2,000 k-points): 10 s on 4 vCPUs (AMD EPYC).", "Our DFT code, r²SCAN+SOC single point with density of states (4 atoms, 2,000 k-points): 8 s on 16 vCPUs (AMD EPYC).", "Together these used 6.7 vCPU-minutes."]}}